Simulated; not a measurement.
{"formula": "Fe3PtP8", "space_group": "P2/m", "property": "relaxed structure and formation energy", "method": {"name": "r²SCAN", "program": "dft", "known_error": "On magnetic metals in our tests, it missed measured formation enthalpies by 0.08 eV per atom and volumes by 2% on average. Its competing phases and elements may have used any of our builds. Put on one zero, their energies agreed within 0.13 meV per atom in nine of ten, but about one magnetic run in fifty ended in another state."}, "notes": ["The values with spin–orbit coupling rest on a further run, with no atom moved and the spins started along c. All the others leave it out.", "The hull is built from a list of measured and predicted phases of these elements, in the same method. Most of those were relaxed by a learned potential and then loosely by DFT, which in a few left the potential's cell as it was.", "In our tests the cohesive energies of 22 transition metals missed by 0.4 eV per atom on average, and a compound carries its elements' errors in proportion.", "The states at the Fermi level are averaged over about 0.1 eV.", "A label such as Fe1 counts that element's sites, in the structure's order.", "Our list of phases has no other structure of this formula, so none was compared.", "r²SCAN puts the magnetic metals Cr, Fe and Co too low in energy beside many of their compounds, so one that has been made can seem unstable, most of all where that element is among its competing phases. In our tests, the formation energies of CoSb, Co₂P, Zr₂Co, HfCo₂, FeGe, FeSi and Cr₃Si lay about 0.1 to 0.2 eV per atom above measured ones, but those of Pt's alloys with Cr or Fe (CrPt₃, FePt, FePt₃ and Fe₃Pt) lay about as far below.", "r²SCAN can give a metal moments that are too large, or that the real one lacks, and can choose the wrong order."], "caution": "Some of these results are doubtful; see the notes after them.", "values": {"formation_energy_eV_per_atom": -0.432, "energy_above_hull_meV_per_atom": 91, "cohesive_energy_eV_per_atom": 4.33, "band_gap_eV": 0.0, "states_at_fermi_level_per_eV_per_atom": 0.14, "unenhanced_sommerfeld_coefficient_mJ_per_K2_per_mol_of_atoms": 0.32, "density_g_per_cm3": 6.24, "volume_Å3_per_atom": 13.54, "magnetic_order": "antiferromagnetic", "kind_of_order_is_decided_in_this_method": false, "net_moment_μB_per_formula_unit": 0.0, "formation_energy_with_spin_orbit_eV_per_atom": -0.432, "band_gap_with_spin_orbit_eV": 0.0, "states_at_fermi_level_with_spin_orbit_per_eV_per_atom": 0.14, "dimensions_of_bonding": 3, "is_polar": false, "nearest_neighbours_Å": {"Fe–P": 2.19, "P–P": 2.21, "Pt–P": 2.4}, "neighbours": {"Fe1": "6 P (2 at 2.25 and 4 at 2.28 Å) and 2 Fe at 2.90 Å [FeP₆ octahedron, angles 79 to 101°]", "Fe2": "6 P at 2.19 to 2.28 Å and 2 Fe at 2.90 Å [FeP₆ octahedron, angles 79 to 100°]", "Pt": "6 P (4 at 2.40 and 2 at 2.41 Å) and 2 Pt at 2.90 Å [PtP₆ octahedron, angles 74 to 106°]", "P1": "1 P at 2.23 Å, 2 Fe at 2.23 Å and 1 Pt at 2.41 Å", "P2 and P3": "1 P at 2.23 to 2.25 Å and 3 Fe at 2.25 to 2.28 Å", "P4": "1 Fe at 2.19 Å, 1 P at 2.21 Å and 2 Pt at 2.40 Å"}, "lowest_mixture_of_other_formulas": [{"formula": "FeP2", "space_group": "Pnnm", "share_of_atoms": 0.75, "formation_energy_eV_per_atom": -0.433, "structure_is_from": "the Materials Project"}, {"formula": "PtP2", "space_group": "Pa-3", "share_of_atoms": 0.25, "formation_energy_eV_per_atom": -0.794, "structure_is_from": "the Materials Project"}], "energy_above_that_mixture_meV_per_atom": 91}, "structure": {"cell": {"a": 4.925, "b": 2.902, "c": 11.373, "beta": 90.12}, "sites": [["Fe", "1a", 0, 0, 0], ["Fe", "2n", 0.4956, 0.5, 0.7527], ["Pt", "1c", 0, 0, 0.5], ["P", "2m", 0.1755, 0, 0.6975], ["P", "2m", 0.1808, 0, 0.1816], ["P", "2n", 0.3252, 0.5, 0.9362], ["P", "2n", 0.3495, 0.5, 0.428]], "relaxed_in": "r²SCAN", "before_relaxation": {"source": "a guess, made by putting other elements into a structure that a learned potential had relaxed, and scaling its cell", "space_group": "P2/m", "cell": {"a": 4.949, "b": 2.949, "c": 11.254, "beta": 90.07}, "sites": [["Fe", "1a", 0, 0, 0], ["Fe", "2n", 0.4977, 0.5, 0.7527], ["Pt", "1c", 0, 0, 0.5], ["P", "2m", 0.1977, 0, 0.6898], ["P", "2m", 0.207, 0, 0.1737], ["P", "2n", 0.2981, 0.5, 0.9296], ["P", "2n", 0.3192, 0.5, 0.4222]]}}, "notes_on_the_results": {"notes": ["DFT reaches this structure both by itself and after a learned potential has taken the relaxation's first steps. No distortion of lower symmetry was looked for, except any that an order of spins or orbitals brings, so the crystal may be unstable against one.", "Through its 6 P, Fe1 shares edges with 2 Fe, and corners with 8 Fe (Fe–P–Fe 124 to 125°). Through its 6 P, Fe2 shares edges with 2 Fe, and corners with 4 Fe (Fe–P–Fe 124 to 125°) and 4 Pt. Through its 6 P, Pt shares edges with 2 Pt, and corners with 8 Fe.", "The formation energy is relative to ferromagnetic bcc Fe, fcc Pt and black P (measured enthalpies usually start from red P or else from white P, which lies higher).", "The magnetic order is undecided, since the lowest states are too close to rank with confidence."]}, "run_times": {"relaxation_and_ground_state": ["The learned potential PET-OMat, first guess at the structure, which DFT may not use (12 atoms): 8 s on 4 vCPUs (AMD EPYC).", "r²SCAN single point, 3 runs (12 atoms): from 11 s (192 k-points, light settings) to 13 s (48 k-points, spin-polarised) on 4 vCPUs (AMD EPYC), summing to 36 s.", "r²SCAN single point, 27 runs (spin-polarised): from 6 s (12 atoms, 180 k-points, light settings) to 26 s (24 atoms, 90 k-points, light settings) on 16 vCPUs, summing to 7.6 min.", "r²SCAN relaxation, 5 runs (12 atoms, spin-polarised): from 8 s (96 k-points, 6 steps) to 43 s (192 k-points, 11 steps) on 16 vCPUs (AMD EPYC), summing to 2.4 min.", "r²SCAN single point with band energies (12 atoms, 504 k-points, bands at 374 k-points, spin-polarised): 46 s on 16 vCPUs (AMD EPYC).", "r²SCAN single point with density of states (12 atoms, 120 k-points, 960-point k-mesh for the density of states, spin-polarised): 30 s on 16 vCPUs (AMD EPYC).", "r²SCAN+SOC single point with density of states (12 atoms, 120 k-points, 960-point k-mesh for the density of states): 87 s on 16 vCPUs (AMD EPYC).", "Together these used 3.4 vCPU-hours."]}}